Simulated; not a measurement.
{"formula": "La3MoN5", "space_group": "I4/mcm", "property": "band gap under pressure", "method": {"name": "r²SCAN, from cells of slightly less and more volume with the shape and atoms relaxed, at 0 K", "program": "dft", "known_error": "In our tests of r²SCAN on nine mostly stiff crystals without moments, the gap's dE/d ln V was on average 1.0 eV from the measured one and its dE/dP 7 meV per GPa, though a soft crystal's error per GPa can be many times that."}, "structure": {"cell": {"a": 6.937, "c": 11.738}, "sites": [["La", "4a", 0, 0, 0.25], ["La", "8h", 0.1783, 0.6783, 0], ["Mo", "4b", 0, 0.5, 0.25], ["N", "4c", 0, 0, 0], ["N", "16l", 0.149, 0.649, 0.3462]], "relaxed_in": "r²SCAN", "starting_structure": "a calculated one from the Open Quantum Materials Database"}, "values": {"gap_slope_with_pressure_meV_per_GPa": -12.8, "gap_slope_with_log_volume_eV": 1.63, "least_direct_gap_slope_with_log_volume_eV": 2.01, "hydrostatic_bulk_modulus_GPa": 128}, "ground_state": {"method": "r²SCAN", "program": "dft", "energy_above_hull_meV_per_atom": 12, "band_gap_eV": 1.0, "magnetic_order": "none"}, "notes_on_the_results": {"notes": ["With 2% less and more volume (steps of 0.02 in ln V), and the shape and atoms relaxed, the pressure changes by +2.67 and −2.44 GPa, which is a bulk modulus of 128 GPa. Each 1% of volume changes a by 0.39% and c by 0.21%.", "The r²SCAN gap changes by −33 meV when squeezed and by +32 meV when stretched, so dE/d ln V is 1.63 eV and dE/dP is −12.8 meV per GPa.", "The least direct gap changes by −41 meV when squeezed and by +39 meV when stretched, so its dE/d ln V is 2.01 eV and its dE/dP is −15.7 meV per GPa.", "The remaining notes are on the crystal's structure and ground state.", "At its size, the gap in r²SCAN is typically 20 to 40% too narrow, by our tests, and can be under half the real one."]}, "run_times": {"this_property": ["r²SCAN relaxation in a fixed cell, 5 runs (18 atoms, 128 k-points): from 9 s (1 step) to 14 s (4 steps) on 16 vCPUs (AMD EPYC), summing to 59 s.", "r²SCAN single point with band energies (18 atoms, 5×5×5 k-mesh, bands at 33 k-points): 10 s on 16 vCPUs (AMD EPYC).", "r²SCAN single point with band energies, 2 runs (18 atoms, bands at 33 k-points): 20 s (32 k-points) and 22 s (75 k-points) on 4 vCPUs (AMD EPYC).", "Together these used 21 vCPU-minutes."]}}